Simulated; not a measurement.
{"formula": "C7H4FeN2O6", "space_group": "Pna2_1", "property": "altermagnetism and spin splitting", "method": {"name": "r²SCAN+rVV10", "program": "dft", "known_error": "Its classing of a given order agreed with a second analysis for all 137 antiferromagnets in our tests, and r²SCAN overstated the largest splitting by 40% in the one metal that we set against photoemission (Yang et al., arXiv:2405.12575)."}, "notes": ["These values belong to the calculated collinear order, which may well not be the real one, and another order would have others.", "The remaining notes are on the crystal's structure and ground state.", "Without a U, the gap in r²SCAN+rVV10 of a compound with moments on an open d shell can be several times too narrow.", "r²SCAN+rVV10 can choose the wrong magnetic order, or give one to a crystal that really has none."], "caution": "Some of these results are doubtful; see the notes after them.", "structure": {"cell": {"a": 8.958, "b": 8.493, "c": 11.486}, "sites": [["Fe", "4a", 0.109, 0.0718, 0.0016], ["C", "4a", 0.014, 0.6487, 0.2017], ["C", "4a", 0.0067, 0.8017, 0.1622], ["C", "4a", 0.106, 0.5435, 0.142], ["C", "4a", 0.1307, 0.7392, 0.5656], ["C", "4a", 0.1792, 0.8086, 0.4473], ["C", "4a", 0.1679, 0.7364, 0.015], ["C", "4a", 0.2514, 0.2945, 0.4119], ["O", "4a", -0.0199, 0.1963, 0.1136], ["O", "4a", 0.0923, 0.9092, 0.4029], ["O", "4a", 0.1638, 0.2032, 0.3519], ["O", "4a", 0.204, 0.6259, 0.6044], ["O", "4a", 0.2007, 0.2602, 0.9055], ["O", "4a", 0.267, 0.4347, 0.3839], ["N", "4a", 0.0845, 0.8485, 0.0678], ["N", "4a", 0.1822, 0.5875, 0.0479], ["H", "4a", 0.0605, 0.1095, 0.7051], ["H", "4a", 0.0501, 0.3871, 0.7769], ["H", "4a", 0.117, 0.4222, 0.1701], ["H", "4a", 0.1596, 0.0921, 0.3795]], "relaxed_in": "r²SCAN+rVV10", "starting_structure": "a measured one from the Crystallography Open Database"}, "values": {"is_altermagnet": true, "largest_spin_moment_within_a_sphere_μB": 3.56, "wave_type": "d", "mean_splitting_in_the_top_1_eV_of_filled_states_eV": 0.002, "mean_splitting_in_the_bottom_1_eV_of_empty_states_eV": 0.006, "largest_splitting_in_those_filled_states_eV": 0.008, "is_clearly_below_other_sorts_of_order": false, "best_other_order_less_best_altermagnet_meV_per_magnetic_atom": 0.0}, "ground_state": {"method": "r²SCAN+rVV10", "program": "dft", "energy_above_hull_meV_per_atom": 198, "magnetic_order": "antiferromagnetic"}, "notes_on_the_results": {"notes": ["In the calculated order, spins are opposed in all of the Fe–Fe pairs at 5.41 Å and in all at 6.19 Å. The real crystal's pattern can be another.", "It is an altermagnet, of d-wave type. No translation or inversion takes one spin's atoms to the other's, but a twofold screw rotation does. So the two spins' bands are split, with a sign that changes across two surfaces through Γ. Of the orders that were searched, the best that isn't an altermagnet lies within 1 meV per Fe of it, which is too close to rank. That compares the best order of each sort on the structure and k-points of the search's rougher runs, and so leaves out what each gains by relaxing. An order that alternates from cell to cell is no altermagnet. For each of the 7 distinct ways to double the cell, the one that is most like this order was also run, with no atom moved from this order's own relaxed structure. The lowest of those, which alternates across the (001) planes, lies within 1 meV per Fe of it, which is too close to rank. The energy that is given for the best other order counts the lowest of the doubled cells too.", "The splittings leave out spin–orbit coupling, and are between each band and the same band of the other spin at its k-point. A mean splitting is over a mesh of 251 k-points that is skewed to keep off the planes where symmetry allows no splitting. The largest splitting found in the top 1 eV of the filled states is 0.008 eV, between −0.02 and −0.01 eV from the valence top, at a point near k = (0.5, 0.31, 0.21). Bands are paired in order of energy, which understates a splitting where they cross. Here k is in the reciprocal axes of the conventional cell.", "The remaining notes are on the crystal's structure and ground state.", "Its volume ends 7% smaller and its cell's b ends 7% shorter than in the measured structure from which it began. The calculation leaves out thermal and zero-point expansion."]}, "run_times": {"this_property": ["r²SCAN+rVV10 single point with band energies (80 atoms, 54 k-points, bands at 125 k-points, spin-polarised): 5.1 min on 16 vCPUs (Intel Xeon).", "r²SCAN+rVV10 single point, 8 runs (spin-polarised): from 84 s (80 atoms, 32 k-points) to 5.8 min (160 atoms, 16 k-points) on 16 vCPUs (Intel Xeon), summing to 28 min.", "Together these used 8.8 vCPU-hours."]}}